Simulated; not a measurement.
{"formula": "MgNi2Zn2", "space_group": "P4/mbm", "property": "electric field gradients and quadrupole couplings", "method": {"name": "r²SCAN", "program": "our DFT code", "known_error": "In our tests on 74 crystals, 83 quadrupole couplings of various elements lay typically 10% from the measured ones, and within 25% four times in five, though small ones can be far off."}, "notes": ["The gradients are for atoms at rest. Vzz is the tensor's principal value of largest size. A coupling is the size of eQVzz/h, for the isotope's tabulated quadrupole moment Q (Stone, IAEA, INDC(NDS)-0833, 2021).", "The gradient at Ni is less sure than the known error says. In our repeats of gradients over 0.3 × 10²¹ V/m² that passed our other checks, our DFT code's and VASP's sizes differed by over a quarter at 17 of 48 sites of Ni and 12 of 44 of Ir, against 4% of all others."], "caution": "Some of these results are doubtful; see the notes after them.", "structure": {"cell": {"a": 6.954, "c": 2.723}, "sites": [["Mg", "2a", 0, 0, 0], ["Ni", "4h", 0.1687, 0.6687, 0.5], ["Zn", "4g", 0.3716, 0.8716, 0]], "relaxed_in": "r²SCAN", "starting_structure": "a calculated one from the Alexandria database"}, "values": {"sites": {"Mg": {"Vzz_1e21_V_per_m2": 1.48, "asymmetry": 0.0, "isotope": "25Mg", "quadrupole_coupling_size_MHz": 7.1, "highest_NQR_line_MHz": 2.13}, "Ni": {"Vzz_1e21_V_per_m2": -1.39, "asymmetry": 0.23, "isotope": "61Ni", "quadrupole_coupling_size_MHz": 5.45, "highest_NQR_line_MHz": 2.75}, "Zn": {"Vzz_1e21_V_per_m2": -3.26, "asymmetry": 0.14, "Vzz_axis": "at right angles to c (towards a neighbouring Zn)", "isotope": "67Zn", "quadrupole_coupling_size_MHz": 9.61, "highest_NQR_line_MHz": 2.87}}}, "ground_state": {"method": "r²SCAN", "program": "our DFT code", "energy_above_hull_meV_per_atom": 77, "magnetic_order": "none"}, "notes_on_the_results": {"notes": ["Among the atoms of Zn, Vzz lies along 2 different directions.", "At Mg and Ni, a coarser mesh of k-points may change the gradient by up to a quarter, or by 0.04 × 10²¹ V/m² where it is small."]}, "run_times": {"this_property": ["Our DFT code, r²SCAN single point with electric field gradients (10 atoms, 2,940 k-points): 31 s on 16 vCPUs (Intel Xeon).", "Our DFT code, r²SCAN single point with electric field gradients (10 atoms, 1,400 k-points): 46 s on 4 vCPUs (Intel Xeon).", "Together these used 11 vCPU-minutes."]}}